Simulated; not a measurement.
{"formula": "ZrAl2", "space_group": "P6_3/mmc", "property": "surface energy and work function", "of": {"face": "(1 0 -1 1)", "terminations": ["2 Al, with Al at 0.32 Å beneath it as cut", "Zr, with ZrAl at 0.70 Å beneath it as cut"]}, "method": {"name": "r²SCAN on a slab", "program": "dft", "known_error": "In our r²SCAN tests, work functions were 0.2 eV too low on average and up to 0.7 (37 faces of 16 crystals), and five elements' mean surface energies within 21% of measurement; compounds' are untested."}, "notes": ["The surface stress is rough: in our test on one face of a metal, it went from 0.8 to 1.9 N/m with the mesh and the thickness.", "The cut breaks 36.5 Zr–Al (3.10 to 3.12 Å), 13.4 Al–Al (2.58 to 2.71 Å) and 5.8 Zr–Zr (3.25 Å) bonds per nm², for the two new faces together.", "The slab's two sides differ, so its energy and stress are their means, and any pair of numbers is in the order of the terminations.", "The slab is bare and stoichiometric. A learned potential (PET-OMat) chose its cut and starting positions, from which r²SCAN relaxed it, with its middle held. A reconstruction may have been missed, and no other thickness was tried."], "caution": "The crystal's structure or ground state is in some doubt; see the notes after the results.", "values": {"mean_surface_energy_J_per_m2": 1.83, "work_function_eV": [4.43, 3.46], "mean_tensile_surface_stress_averaged_over_directions_N_per_m": 2.4, "outer_atoms_move_out_from_slab_middle_A": [{"Al": 0.02}, {"Zr": -0.21}]}, "structure": {"cell": {"a": 5.283, "c": 8.728}, "sites": [["Zr", "4f", "1/3", "2/3", 0.0646], ["Al", "2a", 0, 0, 0], ["Al", "6h", 0.8292, 0.6584, 0.25]], "relaxed_in": "r²SCAN", "starting_structure": "a calculated one from the Materials Project", "slab": {"atoms": 36, "thickness_A": 12.2, "surface_cell": {"a": 5.28, "b": 10.2, "gamma": 75.0}}}, "ground_state": {"method": "r²SCAN", "program": "dft", "energy_above_hull_meV_per_atom": 0, "magnetic_order": "none"}, "notes_on_the_results": {"notes": ["Another cut of this face gives 1.82 J/m², as the mean of its two sides.", "Another cut of this face gives 1.89 J/m².", "The remaining notes are on the crystal's structure and ground state.", "Learned potentials relaxed some other structures of this formula and put them higher, and DFT didn't calculate them, so one may still be lower."]}, "run_times": {"this_property": ["The learned potential PET-OMat, first guess at the structure, which DFT may not use (12 atoms): 9 s on 4 vCPUs (AMD EPYC).", "The learned potential PET-OMat, screening and relaxations of candidate slabs, 3 runs (at most 112 atoms): from 57 s (1 face) to 2.6 min (12 faces) on 16 vCPUs (AMD EPYC), summing to 4.7 min.", "r²SCAN relaxation in a fixed cell, 2 runs (cell with vacuum, 5 steps): 51 s (24 atoms, 49 k-points) and 62 s (36 atoms, 35 k-points) on 4 vCPUs.", "r²SCAN relaxation in a fixed cell, 2 runs (cell with vacuum, 5 steps): 60 s (72 atoms, 14 k-points) and 61 s (36 atoms, 28 k-points) on 16 vCPUs (AMD EPYC).", "r²SCAN relaxation in a fixed cell (72 atoms, 16 k-points, cell with vacuum, 5 steps): 7 s on one H100 GPU.", "r²SCAN single point, 6 runs: from 28 s (36 atoms, 77 k-points, cell with vacuum) to 3.3 min (72 atoms, 36 k-points, cell with vacuum) on 16 vCPUs, summing to 7.6 min.", "r²SCAN single point, 4 runs: from 10 s (12 atoms, 968 k-points) to 4.7 min (24 atoms, 576 k-points) on 4 vCPUs, summing to 6.5 min.", "Together these used 4.4 vCPU-hours and 7 s of an H100.", "These runs were for 5 cuts of its faces together."]}}